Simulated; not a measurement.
{"material": "amorphous SiO₂/largely crystalline HfO₂ with an oxide layer of 75% Ag and 25% Be", "family": "dipole layers between amorphous silica and largely crystalline hafnia", "design": {"dopant": "Be", "codopant": "Ag", "share": 75}, "added_cations_1e14_per_cm2": {"Ag": 5.44, "Be": 1.81}, "method": "Learned potentials made this structure. NEP89 quenched the two films, and PET-MAD relaxed them, and then, with every mass set to 25 u, melted the middle of the stack at 5000 K, held it at 3200 K for 4.5 ps, cooled it to 1400 K in 9 ps and then to 100 K, and relaxed it. r²SCAN at 500 eV (PAW, Γ point, dipole correction) then relaxed it for up to 12 steps, towards 0.12 eV/Å. Atoms tagged 0 stayed where the potentials put them, and those tagged 2 moved as one body. The undoped stacks' and crystalline oxides' values were calculated beforehand in the DFT code, with the same PAW files. A threshold shift is the vacuum step of a blank, which is the same stack with a layer of HfO₂, less this stack's.", "check_against_measurements": "This method missed its check: for six elements, differences between mean shifts were 0.32 V off, where 0.25 was allowed and predicting no change gives 0.44. That supports a large change's direction, and not its size. The other quantities are unchecked. No measured shift was compared for Ag. No measured shift was compared for Be.", "limits": "There is no silicon channel, gate metal or fixed charge, and the layer was put at the interface by hand. The potentials have no explicit long-range electrostatics. PET-MAD's energies favour large dipoles more than r²SCAN's do, so it probably exaggerates differences between layers. The slab's free faces can set its gap. The melt's height is fixed by an assumed volume for each oxide, which the added thickness mostly repeats.", "note": "This is one small glass. Its step scatters from glass to glass by 0.6 to 1.2 V, depending on the layer, so only the mean of many is a prediction. A state's shares are as the DFT code divides it among the atoms, and another division would give other shares.", "zero_of_the_shifts": "The blank only adds HfO₂ to HfO₂, which should shift nothing, yet its vacuum step lies 0.26 ± 0.05 V from that of the stack with no layer, for an unknown cause. So the zero of these shifts is unsure by about that much, and those from the blank were mostly more negative than the measured ones.", "threshold_shift_of_all_cells_V": {"mean": -0.872, "standard_error": 0.078, "cells": 122, "mean_from_the_stack_with_no_layer": -0.612}, "r2SCAN": {"vacuum_step_hafnia_less_silica_eV": -0.887, "slab_gap_eV": 2.883, "highest_filled_state_shares": {"Si": 0.0, "O": 0.37, "Hf": 0.02, "Be": 0.0, "Ag": 0.61}, "lowest_empty_state_shares": {"Si": 0.02, "O": 0.45, "Hf": 0.07, "Be": 0.0, "Ag": 0.45}, "threshold_shift_V": -0.593, "largest_force_left_eV_per_angstrom": 0.044, "dopants": {"Ag": {"effective_coordination_number": 2.8, "oxygen_bond_angstrom": 2.257, "share_of_its_oxygens_on_Si": 0.31, "share_of_its_oxygens_on_Hf": 0.88}, "Be": {"effective_coordination_number": 3.27, "oxygen_bond_angstrom": 1.616, "share_of_its_oxygens_on_Si": 0.33, "share_of_its_oxygens_on_Hf": 1.0}}, "Si_O_Si_bridges": 44, "oxygens_on_one_Si": 8, "O_O_bonds": 0}, "structure_from_the_learned_potentials": {"cell_angstrom": [10.5, 10.5, 28.0], "elements": "Si O Si O O O O O O Si O O Si O O O Si O O O Si O O O Si O O O O O Si O Si Si Si Si Si Si O O O O O Si Si O O O Si O O Si O Si Si O O Si O Si O O O O Si O O O O O Si O O Hf O O O O O O O O Hf Hf O Hf O O Hf O O O O O O O O O Hf Hf Hf Hf Hf Hf Hf O Hf O O O O O Hf Hf Hf Hf O O O Hf O O O Hf O O O Hf O O O O O Hf Hf O O O O Hf O Hf O O O Be Ag Ag Be O Ag O Ag Ag O O Ag", "tags": "0010100110000100011111110000010100001110001101101101011001100100011011102112212211121121212121122212121112211112112122112222112222121221121212211111111111111", "positions_angstrom": [[4.132, 8.754, 5.77], [2.688, 8.373, 5.068], [1.184, 10.21, 11.542], [7.721, 10.191, 6.131], [8.058, 8.405, 12.183], [3.812, 10.216, 6.378], [1.936, 1.716, 5.888], [3.855, 2.61, 10.139], [6.082, 9.572, 10.421], [5.612, 3.394, 6.482], [0.353, 2.418, 7.978], [10.269, 0.332, 6.484], [8.254, 7.881, 8.305], [9.331, 2.789, 10.165], [8.756, 3.938, 7.74], [3.432, 5.638, 8.188], [9.342, 2.672, 8.571], [1.621, 1.039, 10.641], [4.343, 8.36, 11.875], [6.248, 1.685, 9.97], [4.512, 8.985, 10.379], [7.676, 3.24, 12.15], [8.753, 0.896, 14.747], [1.536, 6.415, 9.964], [0.407, 1.832, 6.44], [3.043, 1.366, 8.158], [9.001, 9.326, 8.288], [4.945, 4.82, 6.058], [0.233, 7.231, 5.389], [0.998, 8.889, 10.588], [9.237, 6.753, 5.828], [3.747, 7.896, 9.433], [8.638, 3.799, 6.113], [2.546, 6.866, 8.813], [3.883, 5.871, 6.633], [1.753, 7.31, 5.915], [0.936, 7.349, 11.15], [5.741, 0.539, 14.051], [3.767, 10.391, 10.157], [9.83, 2.774, 5.612], [2.514, 5.866, 5.738], [5.71, 3.415, 8.086], [6.785, 9.814, 14.318], [3.066, 8.433, 12.877], [7.04, 8.724, 5.912], [5.662, 4.384, 13.186], [2.41, 9.897, 12.604], [8.46, 1.379, 8.094], [5.381, 3.022, 9.638], [10.023, 2.385, 12.722], [4.424, 7.41, 6.658], [8.367, 7.101, 11.332], [5.634, 8.903, 5.108], [6.649, 4.474, 11.933], [8.862, 2.282, 11.636], [9.16, 6.843, 7.451], [8.917, 5.226, 5.4], [3.022, 1.254, 9.761], [8.016, 7.3, 9.765], [3.354, 1.25, 6.589], [6.888, 8.104, 7.433], [1.918, 7.325, 12.458], [7.098, 3.296, 5.816], [4.581, 2.198, 6.078], [8.854, 0.055, 7.244], [3.613, 8.081, 14.34], [8.124, 0.752, 11.513], [1.863, 7.658, 7.535], [9.975, 6.792, 11.503], [7.518, 5.842, 11.867], [6.533, 0.531, 11.06], [8.114, 7.74, 5.165], [9.099, 1.596, 22.878], [4.471, 1.06, 16.561], [7.732, 5.275, 19.229], [6.29, 1.593, 22.928], [9.1, 5.098, 22.875], [8.191, 8.609, 19.336], [1.36, 3.344, 21.116], [3.856, 8.594, 22.879], [5.432, 7.412, 18.067], [0.368, 10.489, 18.182], [10.022, 2.518, 14.754], [10.394, 10.343, 22.504], [5.239, 9.73, 16.789], [3.858, 3.237, 18.773], [3.85, 1.601, 22.874], [4.935, 4.918, 18.24], [7.728, 1.595, 21.405], [6.292, 1.442, 15.389], [3.892, 6.844, 20.919], [2.705, 8.441, 19.325], [9.106, 8.596, 22.878], [9.2, 8.436, 14.961], [2.656, 0.035, 16.902], [3.848, 5.098, 22.879], [6.289, 5.094, 22.929], [3.885, 3.351, 20.919], [6.608, 5.727, 17.395], [5.144, 6.845, 22.505], [4.695, 7.981, 16.108], [2.479, 5.096, 21.403], [8.83, 3.496, 18.518], [9.276, 6.774, 18.819], [3.758, 6.624, 18.836], [6.61, 3.345, 21.115], [10.397, 6.845, 22.5], [1.204, 1.753, 15.28], [8.127, 1.608, 19.205], [2.318, 1.905, 19.209], [0.133, 7.821, 17.838], [9.136, 3.344, 20.921], [8.78, 9.692, 13.5], [1.406, 1.663, 17.361], [7.727, 5.095, 21.404], [1.714, 8.938, 17.751], [9.139, 10.343, 20.921], [1.041, 5.095, 22.926], [2.633, 5.024, 19.271], [8.923, 10.354, 18.689], [1.04, 1.594, 22.932], [6.297, 8.596, 22.93], [6.614, 10.344, 21.113], [5.14, 3.345, 22.502], [10.227, 4.432, 14.881], [10.038, 2.488, 17.215], [6.615, 6.846, 21.118], [5.147, 10.343, 22.503], [1.364, 10.345, 21.116], [3.89, 10.342, 20.922], [8.161, 7.082, 17.121], [9.14, 6.846, 20.918], [5.17, 1.82, 18.284], [2.483, 8.596, 21.405], [2.476, 1.595, 21.405], [4.203, 0.531, 14.508], [2.967, 7.379, 17.008], [1.366, 6.847, 21.111], [8.114, 9.933, 16.874], [10.39, 3.344, 22.505], [3.144, 2.732, 16.894], [7.732, 8.595, 21.406], [1.047, 8.593, 22.928], [10.197, 4.992, 18.586], [7.605, 3.984, 17.003], [7.577, 0.371, 15.661], [2.523, 1.682, 13.482], [9.692, 6.398, 14.691], [8.489, 8.447, 16.346], [5.745, 0.875, 12.457], [6.832, 3.833, 14.963], [5.827, 6.429, 15.674], [4.493, 6.081, 13.609], [5.316, 9.912, 19.089], [10.414, 10.254, 12.5], [5.864, 4.28, 10.519], [0.844, 5.128, 16.681]]}, "structure_after_r2SCAN": {"cell_angstrom": [10.5, 10.5, 28.0], "elements": "Si O Si O O O O O O Si O O Si O O O Si O O O Si O O O Si O O O O O Si O Si Si Si Si Si Si O O O O O Si Si O O O Si O O Si O Si Si O O Si O Si O O O O Si O O O O O Si O O Hf O O O O O O O O Hf Hf O Hf O O Hf O O O O O O O O O Hf Hf Hf Hf Hf Hf Hf O Hf O O O O O Hf Hf Hf Hf O O O Hf O O O Hf O O O Hf O O O O O Hf Hf O O O O Hf O Hf O O O Be Ag Ag Be O Ag O Ag Ag O O Ag", "tags": "0010100110000100011111110000010100001110001101101101011001100100011011102112212211121121212121122212121112211112112122112222112222121221121212211111111111111", "positions_angstrom": [[4.132, 8.754, 5.77], [2.688, 8.373, 5.068], [1.085, 10.226, 11.463], [7.721, 10.191, 6.131], [8.012, 8.444, 12.181], [3.812, 10.216, 6.378], [1.936, 1.716, 5.888], [3.812, 2.626, 10.133], [6.044, 9.602, 10.395], [5.612, 3.394, 6.482], [0.353, 2.418, 7.978], [10.269, 0.332, 6.484], [8.254, 7.881, 8.305], [9.288, 2.804, 10.158], [8.756, 3.938, 7.74], [3.432, 5.638, 8.188], [9.342, 2.672, 8.571], [1.548, 1.044, 10.561], [4.297, 8.402, 11.87], [6.21, 1.712, 9.919], [4.48, 9.008, 10.372], [7.572, 3.289, 12.109], [8.568, 1.067, 14.622], [1.5, 6.418, 9.933], [0.407, 1.832, 6.44], [3.043, 1.366, 8.158], [9.001, 9.326, 8.288], [4.945, 4.82, 6.058], [0.233, 7.231, 5.389], [0.892, 8.891, 10.531], [9.237, 6.753, 5.828], [3.727, 7.905, 9.43], [8.638, 3.799, 6.113], [2.546, 6.866, 8.813], [3.883, 5.871, 6.633], [1.753, 7.31, 5.915], [0.867, 7.353, 11.105], [5.569, 0.67, 13.97], [3.722, 10.404, 10.147], [9.83, 2.774, 5.612], [2.514, 5.866, 5.738], [5.71, 3.415, 8.086], [6.624, 9.952, 14.274], [2.982, 8.48, 12.819], [7.04, 8.724, 5.912], [5.54, 4.448, 13.132], [2.311, 9.926, 12.514], [8.46, 1.379, 8.094], [5.331, 3.047, 9.625], [9.937, 2.485, 12.71], [4.424, 7.41, 6.658], [8.311, 7.132, 11.337], [5.634, 8.903, 5.108], [6.555, 4.532, 11.904], [8.779, 2.343, 11.631], [9.16, 6.843, 7.451], [8.917, 5.226, 5.4], [2.981, 1.268, 9.755], [7.983, 7.322, 9.762], [3.354, 1.25, 6.589], [6.888, 8.104, 7.433], [1.864, 7.348, 12.397], [7.098, 3.296, 5.816], [4.581, 2.198, 6.078], [8.854, 0.055, 7.244], [3.462, 8.202, 14.309], [8.034, 0.805, 11.521], [1.863, 7.658, 7.535], [9.914, 6.79, 11.476], [7.429, 5.892, 11.856], [6.457, 0.573, 11.024], [8.114, 7.74, 5.165], [8.872, 1.9, 22.767], [4.275, 1.346, 16.448], [7.522, 5.566, 19.126], [6.063, 1.897, 22.817], [8.873, 5.402, 22.764], [7.996, 8.904, 19.227], [1.133, 3.648, 21.005], [3.628, 8.898, 22.768], [5.254, 7.681, 17.974], [0.182, 10.744, 18.111], [9.822, 2.7, 14.743], [10.167, 10.646, 22.393], [5.078, 10.046, 16.743], [3.652, 3.541, 18.653], [3.623, 1.904, 22.763], [4.723, 5.207, 18.125], [7.5, 1.899, 21.294], [6.115, 1.629, 15.254], [3.664, 7.148, 20.808], [2.442, 8.716, 19.212], [8.879, 8.9, 22.767], [9.137, 8.657, 14.928], [2.487, 0.314, 16.844], [3.62, 5.402, 22.768], [6.062, 5.398, 22.818], [3.658, 3.655, 20.808], [6.414, 5.996, 17.292], [4.917, 7.149, 22.394], [4.573, 8.286, 16.035], [2.252, 5.4, 21.292], [8.616, 3.769, 18.429], [9.08, 7.054, 18.715], [3.56, 6.92, 18.726], [6.383, 3.649, 21.004], [10.17, 7.149, 22.389], [0.995, 1.919, 15.241], [7.905, 1.889, 19.106], [2.111, 2.205, 19.123], [-0.101, 8.11, 17.692], [8.909, 3.648, 20.81], [8.669, 9.836, 13.43], [1.203, 1.906, 17.309], [7.5, 5.399, 21.293], [1.512, 9.189, 17.605], [8.912, 10.647, 20.81], [0.814, 5.399, 22.815], [2.414, 5.333, 19.143], [8.725, 10.644, 18.586], [0.813, 1.898, 22.821], [6.069, 8.9, 22.819], [6.386, 10.648, 21.002], [4.912, 3.649, 22.391], [10.021, 4.612, 14.842], [9.811, 2.709, 17.135], [6.388, 7.15, 21.007], [4.92, 10.647, 22.392], [1.136, 10.649, 21.005], [3.663, 10.646, 20.811], [7.97, 7.336, 17.024], [8.913, 7.15, 20.807], [4.966, 2.142, 18.151], [2.255, 8.9, 21.294], [2.249, 1.899, 21.294], [4.026, 0.659, 14.416], [2.813, 7.68, 16.906], [1.139, 7.151, 21.0], [7.966, 10.167, 16.77], [10.163, 3.648, 22.394], [2.918, 3.027, 16.789], [7.505, 8.899, 21.295], [0.82, 8.897, 22.817], [9.974, 5.265, 18.447], [7.39, 4.233, 16.922], [7.395, 0.534, 15.538], [2.266, 1.722, 13.433], [9.593, 6.602, 14.713], [8.39, 8.688, 16.296], [5.608, 0.946, 12.369], [6.679, 4.035, 14.919], [5.673, 6.723, 15.57], [4.294, 6.072, 13.696], [5.053, 10.189, 19.008], [10.319, 10.326, 12.418], [5.79, 4.327, 10.484], [0.824, 5.286, 16.628]]}, "run_times": ["melt and quench of 2 cells with the learned potential PET-MAD, 64 runs (157 atoms): 2,013 to 5,368 s each on 4 vCPUs (AMD EPYC, Intel Xeon).", "r²SCAN relaxation, 124 runs (157 atoms): 107 to 749 s each on 16 vCPUs (AMD EPYC, Intel Xeon).", "HSE06 single point, 4 runs (157 atoms): 592 to 692 s each on 16 vCPUs (AMD EPYC)."]}